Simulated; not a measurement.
{"formula": "Ra2La2Mn4O11", "space_group": "Cmmm", "property": "Bader charges", "method": {"name": "r²SCAN+U (U = 1.7 eV on Mn), with Bader's analysis of the density", "program": "our DFT code", "known_error": "In our tests on over 100 crystals, our DFT code's and VASP's mean charges of an element differed by 0.01 e in the median, and by about 0.3 e at most, in perchlorates, where our DFT code's match a calculation with all the electrons."}, "notes": ["Sites are numbered by element in the order of the structure's list, and are given only where an element's atoms differ by 0.05 e or more.", "A Bader charge is not an oxidation state: in a salt it's usually smaller, and in an alloy it also counts how the atoms share the space.", "Our own script averages the atoms' charges, and gives any maximum of the density on a bond between two like atoms of a non-metal or metalloid to those atoms.", "The values leave out spin–orbit coupling.", "The remaining notes are on the crystal's structure and ground state.", "Nearly all the compounds of Ra from which the hull is built are copies of like elements' compounds, so a missing competing phase is likelier than usual.", "In our tests on oxides, the gap in r²SCAN with a U missed measured ones by 0.5 eV on average, and was about as often too wide as too narrow.", "r²SCAN+U can choose the wrong magnetic order, or give one to a crystal that really has none."], "values": {"mean_charges_e": {"Ra": 1.6, "La": 2.16, "Mn": 1.76, "O": -1.32}, "charges_of_unlike_sites_e": {"Mn1": 1.73, "Mn2": 1.79, "O1": -1.29, "O2": -1.31, "O3": -1.31, "O4": -1.35, "O5": -1.34}, "mean_basin_volumes_Å3": {"Ra": 23.8, "La": 17.2, "Mn": 8.5, "O": 12.4}}, "structure": {"cell": {"a": 8.299, "b": 15.607, "c": 3.893}, "sites": [["Ra", "4e", 0.25, 0.25, 0], ["La", "4g", 0.2672, 0, 0], ["Mn", "4j", 0, 0.1185, 0.5], ["Mn", "4j", 0, 0.3761, 0.5], ["O", "2c", 0.5, 0, 0.5], ["O", "4i", 0, 0.0944, 0], ["O", "4i", 0, 0.3848, 0], ["O", "4j", 0, 0.2544, 0.5], ["O", "8q", 0.2285, 0.1047, 0.5]], "relaxed_in": "r²SCAN+U (U = 1.7 eV on Mn)", "starting_structure": "a guess, made by putting other elements into another crystal's structure, with its cell estimated from like compounds, by learned potentials and a fit to DFT's volumes"}, "ground_state": {"method": "r²SCAN+U", "program": "our DFT code", "energy_above_hull_meV_per_atom": 0, "magnetic_order": "antiferromagnetic"}, "run_times": {"this_property": ["Our DFT code, r²SCAN+U single point with Bader charges (38 atoms, 96 k-points, spin-polarised): 2.1 min on 16 vCPUs (Intel Xeon)."]}}